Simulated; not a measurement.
{"formula": "Sr2Zn3As2O2", "space_group": "I4/mmm", "property": "band gap", "method": {"name": "HSE06, without phonons or spin–orbit coupling, but for the values that name the coupling", "program": "dft", "known_error": "In our tests on 150 semiconductors to which it gave 1 to 4 eV, HSE06 missed the measured gap by 0.3 eV on average, and was up to about 1 eV too narrow in ionic ones."}, "notes": ["In our tests on 16 gaps under 4 eV, HSE06 with the coupling was 0.2 eV narrower than measured on average, and it can be 1 eV narrower in an ionic crystal.", "Coordinates of k are in the reciprocal axes of the conventional cell."], "values": {"band_gap_eV": 1.5, "gap_type": "indirect", "valence_top_at": "Γ", "conduction_bottom_at": "zone-boundary point k = (0, 0, 1)", "least_direct_gap_eV": 1.56, "least_direct_gap_at": "zone-boundary point k = (0, 0, 1)", "band_gap_with_spin_orbit_eV": 1.4}, "structure": {"cell": {"a": 4.081, "c": 18.977}, "sites": [["Sr", "4e", 0, 0, 0.4153], ["Zn", "2a", 0, 0, 0], ["Zn", "4d", 0, 0.5, 0.25], ["As", "4e", 0, 0, 0.1693], ["O", "4c", 0, 0.5, 0]], "relaxed_in": "r²SCAN", "starting_structure": "a calculated one from the Materials Project"}, "ground_state": {"method": "r²SCAN", "program": "dft", "energy_above_hull_meV_per_atom": 0, "band_gap_eV": 1.07, "magnetic_order": "none"}, "notes_on_the_results": {"notes": ["The gap with spin–orbit coupling is HSE06's, less the 0.10 eV that the coupling takes from the gap in r²SCAN on this structure."]}, "run_times": {"this_property": ["HSE06 single point with band energies (9 atoms, 147 k-points, bands at 3 k-points): 26 s on 16 vCPUs (AMD EPYC).", "r²SCAN+SOC single point with band energies (9 atoms, 64 k-points, with a search for the band edges over many further k-points): 8 s on 16 vCPUs (AMD EPYC).", "Together these used 9.1 vCPU-minutes.", "Of these, the runs added for a study of the band edges with spin–orbit coupling (methods run: r²SCAN+SOC) used 2.1 vCPU-minutes.", "A calculation may also rest on runs that weren't added for it."]}}